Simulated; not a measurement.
{"formula": "NaCu3F6", "space_group": "Cmmm", "property": "magnetic ground state among collinear orders", "method": {"name": "r²SCAN+U (U = 3 eV on Cu)", "program": "dft", "known_error": "It can choose the wrong order, or give one to a crystal that really has none, and on three antiferromagnets of divalent Cu in our tests, r²SCAN with a U made the strongest coupling 1.3 to 1.9 times the measured one. Its competing phases and elements may have used any of our builds. Put on one zero, their energies agreed within 0.13 meV per atom in nine of ten, but about one magnetic run in fifty ended in another state."}, "notes": ["The moments are spins alone, and a site's is that within a sphere whose radius is about 0.4 of its atom's shortest bond.", "A label such as Cu1 counts that element's sites, in the structure's order."], "caution": "Some of these results are doubtful; see the notes after them.", "values": {"magnetic_order": "ferromagnetic", "kind_of_order_is_decided_in_this_method": true, "net_moment_μB_per_formula_unit": 2.0, "magnetisation_T": 0.19, "site_moments_μB": {"Cu1": 0.58, "Cu2": 0.53, "F1": 0.06, "F2": 0.06}, "spin_polarisation_at_fermi_level_percent": -100, "whole_band_gap_of_the_insulating_spin_eV": 3.26, "list_of_orders": [{"order": "parallel spins", "energy_meV_per_magnetic_atom": 0}, {"order": "spins opposed in half of the Cu1–Cu1 pairs at 3.34 Å, none of the Cu2–Cu2 pairs at 3.53 Å, 1/4 of the Cu1–Cu2 pairs at 3.57 Å and half of the Cu2–Cu2 pairs at 5.22 Å", "energy_meV_per_magnetic_atom": 6.3}, {"order": "spins opposed in none of the Cu1–Cu1 pairs at 3.34 Å, none of the Cu2–Cu2 pairs at 3.53 Å, half of the Cu1–Cu2 pairs at 3.57 Å and all of the Cu2–Cu2 pairs at 5.22 Å", "energy_meV_per_magnetic_atom": 13.3}, {"order": "spins opposed in all of the Cu1–Cu1 pairs at 3.34 Å, none of the Cu2–Cu2 pairs at 3.53 Å, half of the Cu1–Cu2 pairs at 3.57 Å and none of the Cu2–Cu2 pairs at 5.22 Å", "energy_meV_per_magnetic_atom": 16.1}]}, "structure": {"cell": {"a": 7.068, "b": 10.448, "c": 3.335}, "sites": [["Na", "2a", 0, 0, 0], ["Cu", "2b", 0.5, 0, 0], ["Cu", "4f", 0.25, 0.25, 0.5], ["F", "4j", 0, 0.1674, 0.5], ["F", "8p", 0.1939, 0.3741, 0]], "relaxed_in": "r²SCAN+U (U = 3 eV on Cu)", "starting_structure": "a calculated one from the Alexandria database"}, "ground_state": {"method": "r²SCAN+U", "program": "dft", "energy_above_hull_meV_per_atom": 76}, "notes_on_the_results": {"notes": ["By their coarse meshes of k-points, the list's energies can be several meV off.", "The polarisation is averaged over about 0.1 eV, and is negative since it favours the minority spin.", "The lowest calculated mixture of competing phases rests on the fitted energy of Cu, with which that metal's compounds are usually off by 0.1 eV for each of its atoms, and seldom by over 0.3. Alloys and other metal-rich compounds of Cu are left out in r²SCAN+U, and one of them might lower the mixture.", "This is the lowest state found from 11 collinear starts. The list's distances and energies, per Cu, are from rougher runs with fewer k-points, on the structure relaxed from parallel spins. With the two compared states relaxed and with the full k-points, the best other state of short period (spins opposed in none of the Cu1–Cu1 pairs at 3.34 Å, none of Cu2–Cu2 at 3.53 Å, half of Cu1–Cu2 at 3.57 Å and all of Cu2–Cu2 at 5.22 Å) lies 12.0 meV per Cu higher. An order that turns over less often, as with two layers up and two down, or unevenly, as with one spin in four, lies closer to parallel spins, at +6.4 meV per Cu with the full k-points, but isn't counted as the best other state. The list leaves out further states, from +19.0 up.", "The electrons with a U may settle in several states, and this is the lowest that a search found in this cell.", "It is a half-metal, with its gap in the majority spin.", "The crystal comes out as a metal with its U, which suits insulators: a U favours moments, and an order of charges or orbitals that would open a gap can be missed."]}}